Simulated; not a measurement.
{"formula": "BaPb2SnS4", "space_group": "Imma", "property": "Mössbauer parameters", "of": {"nucleus": "119Sn"}, "method": {"name": "r²SCAN+rVV10", "program": "dft", "known_error": "In our tests its isomer shifts missed 27 measured ones by 0.12 mm/s on average, and its splittings were typically a quarter off, and too large for tin(II)."}, "notes": ["The parameters are for atoms at rest. Velocities are for the γ ray of 23.87 keV. The splitting has the sign of eQVzz, for the excited level's tabulated quadrupole moment Q of −132 mb (Stone, IAEA, INDC(NDS)-0833, 2021).", "The isomer shift is against CaSnO₃ or SnO₂, from the density at the nucleus by a straight line that is fitted to the measured shifts of 27 sites. How well it ranks similar crystals hasn't been tested.", "Spin–orbit coupling is left out, which can move the gradients at and beside Pb and Sn. In our tests it moved some heavy elements' by next to nothing, and Bi's in Bi₂Se₃ by over half.", "The remaining notes are on the crystal's structure and ground state.", "The ground state's two gaps alone don't show whether spin–orbit coupling has inverted the bands.", "Without spin–orbit coupling, the gap in r²SCAN+rVV10 of a compound of Pb, Bi or Po can be far wider than the real one, as it is in PbTe and Bi₂Te₃.", "With spin–orbit coupling a gap in r²SCAN+rVV10 is usually too narrow, unless the bands are inverted, so it needn't be nearer the real one than the gap without."], "values": {"sites": {"Sn": {"isomer_shift_mm_per_s": 3.89, "quadrupole_splitting_mm_per_s": 0.08, "Vzz_1e21_V_per_m2": -0.99, "asymmetry": 0.04, "Vzz_axis": "at 15° to its shortest bond (to S)"}}}, "structure": {"cell": {"a": 8.527, "b": 8.526, "c": 12.041}, "sites": [["Ba", "4a", 0, 0, 0], ["Pb", "4b", 0, 0, 0.5], ["Pb", "4c", 0.25, 0.25, 0.25], ["Sn", "4d", 0.25, 0.25, 0.75], ["S", "8h", 0, 0.0052, 0.7455], ["S", "8i", 0.2409, 0.25, 0.503]], "relaxed_in": "r²SCAN+rVV10", "starting_structure": "a calculated one from the Alexandria database"}, "ground_state": {"method": "r²SCAN+rVV10", "program": "dft", "energy_above_hull_meV_per_atom": 73, "magnetic_order": "none"}, "notes_on_the_results": {"notes": ["By Löwdin's projections, Sn's valence shell holds 1.89 s and 1.57 p electrons, of which the p orbital along the axis of Vzz holds 0.53 electrons, and the two across it 0.52 each on average. These counts move charge from anions to cations, so they compare only between sites with like neighbours, and to about 0.03 electron. In our tests an imbalance of under 0.2 electron followed the gradient poorly. In a few test crystals an s electron was worth about +3.6 mm/s of shift, and a p electron −0.4."]}, "run_times": {"this_property": ["r²SCAN+rVV10 single point with electric field gradients (16 atoms, 108 k-points): 7 s on 16 vCPUs (AMD EPYC).", "r²SCAN+rVV10 single point (16 atoms, 108 k-points): 17 s on 16 vCPUs (Intel Xeon).", "Together these used 6.4 vCPU-minutes."]}}